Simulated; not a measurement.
{"formula": "Ni2ScSbO6", "space_group": "R3", "property": "quasiparticle band gap", "method": {"name": "G₀W₀ from r²SCAN, without phonons or spin–orbit coupling, but for the values that name the coupling", "program": "VASP 6.6.1", "known_error": "In our tests on 16 magnetic insulators of 3d metals, G₀W₀ from r²SCAN missed the measured gap, mostly an optical one, by 0.35 eV on average and by 1.1 at worst, and was usually too narrow."}, "notes": ["The d orbitals of Ni are filled as in the ground state, but neither r²SCAN nor G₀W₀ has a U.", "The least direct gap is taken within one spin.", "Excitations within a partly filled d shell can absorb light far below this gap.", "VASP gives the quasiparticle levels, in the ground state's magnetic order, and our own scripts extrapolate them in k-points and basis and interpolate them between k-points.", "Coordinates of k are in the reciprocal axes of the conventional cell.", "The remaining notes are on the crystal's structure and ground state.", "r²SCAN+U can choose the wrong magnetic order, or give one to a crystal that really has none."], "caution": "Some of these results are doubtful; see the notes after them.", "structure": {"cell": {"a": 5.174, "c": 14.066}, "sites": [["Ni", "3a", 0, 0, 0], ["Ni", "3a", 0, 0, 0.4951], ["Sc", "3a", 0, 0, 0.2033], ["Sb", "3a", 0, 0, 0.6967], ["O", "9b", 0.0298, 0.3472, 0.7642], ["O", "9b", 0.0375, 0.6667, 0.269]], "relaxed_in": "r²SCAN+U (U = 2.4 eV on Ni)", "starting_structure": "a calculated one from the Materials Project"}, "values": {"band_gap_eV": 3.92, "gap_type": "indirect, but nearly direct", "valence_top_at": "zone-boundary point k = (0.5, 0, 0.5)", "conduction_bottom_at": "Γ", "least_direct_gap_eV": 3.94, "least_direct_gap_at": "Γ", "numerical_error_eV": 0.07, "band_gap_with_spin_orbit_eV": 3.91, "band_gap_in_r²SCAN_eV": 2.73, "quasiparticle_weight_at_valence_top": 0.7, "quasiparticle_weight_at_conduction_bottom": 0.81}, "ground_state": {"method": "r²SCAN+U", "program": "our DFT code", "energy_above_hull_meV_per_atom": 0, "band_gap_eV": 3.47, "band_gap_with_spin_orbit_eV": 3.47, "magnetic_order": "ferrimagnetic"}, "notes_on_the_results": {"notes": ["Both edges belong to the spin of the negative moments.", "Other k-points, in another valley or along a flat band, lie so near an edge in energy that whether the gap is direct is too close to tell.", "The two spins' edges are level, at the top and at the bottom, so either spin may have them.", "By their charge within the atoms' spheres, the states at the top are 60% Ni d and 30% O p, and those at the bottom 19% O p, 18% O s and 17% Sb s. At the k-points that were calculated, the lowest empty level with 35% or more of its charge in d orbitals lies 0.58 eV above the bottom. It has 73% in them, with most on Ni. In r²SCAN a d level is the lowest. In these runs r²SCAN's own gap is 2.73 eV, and these two states lie 2.88 eV apart in it. The electrons' permittivity ε∞, in the RPA on r²SCAN's orbitals, is 4.6 on the finest mesh. The quasiparticles' weights Z are 0.70 at the top and 0.81 at the bottom.", "Convergence: meshes of 8 and 16 k-points, with the screening and the empty bands cut off at 100 eV, put the two edge states 3.98 eV apart. Extrapolating the mesh changes that by 0.00 eV, and extrapolating the basis by −0.06 eV. These steps are numerical, and only their sum is G₀W₀'s gap. The basis's effect was found on a coarse mesh, with cutoffs of up to 400 eV, and carried to these states by a fit on their orbitals. The gap's numerical error is about ±0.07 eV, mostly from the basis.", "With spin–orbit coupling and the spins along c, the gap is 3.91 eV and the lowest empty d level lies 0.57 eV above the bottom. The shifts are those of like states in self-consistent r²SCAN+U, at the edges' k-points and others near them in energy. That run has a U of 4 eV, starts from the collinear filling of the d orbitals, and tries no other.", "The remaining notes are on the crystal's structure and ground state.", "Its opposed Ni moments are equal, as in an antiferromagnet, and it counts as ferrimagnetic only because no symmetry relates their sites."]}, "run_times": {"this_property": ["VASP, G₀W₀@r²SCAN quasiparticle energies with ground states in r²SCAN+U and r²SCAN, 4 runs (10 atoms, spin-polarised): from 2.1 min (4 k-points, 304 bands, 100 eV screening cutoff) to 7.7 min (4 k-points, 1,088 bands, 260 eV screening cutoff) on 16 vCPUs, summing to 17 min.", "VASP, G₀W₀@r²SCAN quasiparticle energies with ground states in r²SCAN+U and r²SCAN (10 atoms, 4 k-points, 2,016 bands, 400 eV screening cutoff, spin-polarised): 19 min on 32 vCPUs (AMD EPYC).", "VASP, r²SCAN+U band energies with and without spin–orbit coupling, including ground states in r²SCAN+U and r²SCAN (10 atoms, 4 k-points, spin-polarised): 7.3 min on 16 vCPUs (AMD EPYC).", "Together these used 17 vCPU-hours."]}}